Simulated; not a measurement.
{"formula": "MgNiGa4O8", "space_group": "R3m", "property": "dielectric response", "method": {"name": "r²SCAN+U (U = 2.4 eV on Ni) finite displacements for the vibrations and the Born charges, by forces and Berry phases, and HSE06 perturbation theory for the electronic permittivity, at 0 K, in its magnetic order", "program": "dft", "known_error": "In our tests of this method on magnetic insulators in which HSE06 gave a value, most of them with a U, the electronic permittivity was typically 5% from the measured one (12 crystals, whose mean errors reached 10%), and the static one typically 7% (15, many measured at room temperature, whose mean errors reached 21%)."}, "notes": ["Perturbation theory here doesn't take r²SCAN with spin, so the electronic permittivity is HSE06's, on the same structure.", "The indices and the reflectance, at normal incidence, hold well below the gap and above the vibrations, and the polarisability is by Clausius and Mossotti's relation. A single permittivity is a mean over directions, and the single index and the reflectance follow from the mean electronic permittivity. The principal indices are listed lowest first, and the birefringence is their spread.", "Tensors have x along a and y in the plane of a and b, and a Born tensor is that of the atom at its site's listed position, with a row for each direction of the field. An element's sites are numbered in the structure's order.", "The listed frequencies are harmonic, at Γ and transverse, with each degenerate set given once. Stability away from Γ wasn't calculated.", "The static permittivity is for a cell that keeps its shape, so it leaves out any part from a piezoelectric strain.", "The remaining notes are on the crystal's structure and ground state.", "In our tests on oxides of divalent Mn or Ni, the gap in r²SCAN with a U was mostly too narrow, by up to 1.8 eV.", "r²SCAN+U can choose the wrong magnetic order, or give one to a crystal that really has none."], "structure": {"cell": {"a": 5.879, "c": 14.365}, "sites": [["Mg", "3a", 0, 0, 0], ["Ni", "3a", 0, 0, 0.3761], ["Ga", "3a", 0, 0, 0.7567], ["Ga", "9b", 0.1628, 0.8372, 0.2121], ["O", "3a", 0, 0, 0.136], ["O", "3a", 0, 0, 0.6229], ["O", "9b", 0.1585, 0.8415, 0.4672], ["O", "9b", 0.1788, 0.8212, 0.9533]], "relaxed_in": "r²SCAN+U (U = 2.4 eV on Ni)", "starting_structure": "a calculated one from the Alexandria database"}, "values": {"static_permittivity": 9.99, "electronic_permittivity": 3.62, "ionic_permittivity": 6.37, "refractive_index": 1.9, "principal_refractive_indices": [1.903, 1.904, 1.904], "birefringence": 0.001, "reflectance_below_the_gap": 0.097, "electronic_polarisability_Å3_per_formula_unit": 16.0, "static_permittivity_tensor": [[10.1, 0, 0], [0, 10.1, 0], [0, 0, 9.81]], "electronic_permittivity_tensor": [[3.63, 0, 0], [0, 3.63, 0], [0, 0, 3.62]], "born_charges_e": [{"site": "Mg", "mean": 2.1, "tensor": [[2.09, 0, 0], [0, 2.09, 0], [0, 0, 2.12]]}, {"site": "Ni", "mean": 1.84, "tensor": [[1.64, 0, 0], [0, 1.64, 0], [0, 0, 2.23]]}, {"site": "Ga1", "mean": 3.09, "tensor": [[3.05, 0, 0], [0, 3.05, 0], [0, 0, 3.16]]}, {"site": "Ga2", "mean": 3.11, "tensor": [[3.37, -0.25, -0.2], [-0.25, 3.08, 0.12], [-0.19, 0.11, 2.87]]}, {"site": "O1", "mean": -2.0, "tensor": [[-2.0, 0, 0], [0, -2.0, 0], [0, 0, -2.02]]}, {"site": "O2", "mean": -2.24, "tensor": [[-2.01, 0, 0], [0, -2.01, 0], [0, 0, -2.71]]}, {"site": "O3", "mean": -2.12, "tensor": [[-2.33, 0.2, 0.26], [0.2, -2.1, -0.15], [0.22, -0.13, -1.94]]}, {"site": "O4", "mean": -1.91, "tensor": [[-1.93, -0.01, 0.01], [-0.01, -1.94, -0.01], [0, 0, -1.86]]}], "infrared_active_frequencies_cm-1": [139, 192, 198, 222, 251, 258, 332, 352, 377, 377, 389, 390, 395, 424, 469, 504, 542, 553, 583, 609, 642, 679, 717], "permittivity_that_each_adds": [0.26, 0.01, 0.17, 0.02, 0.02, 0.16, 0.02, 0.41, 2.71, 0.57, 0.26, 0.04, 0.62, 0.34, 0.0, 0.0, 0.0, 0.17, 0.38, 0.09, 0.08, 0.0, 0.0], "other_optical_frequencies_cm-1": [137, 337, 455], "highest_polar_longitudinal_frequency_cm-1": 720}, "ground_state": {"method": "r²SCAN+U", "program": "dft", "energy_above_hull_meV_per_atom": 30, "magnetic_order": "antiferromagnetic"}, "notes_on_the_results": {"notes": ["Of the 6.37 that the ions add to the mean permittivity, 2.71 comes from the vibration at 377 cm⁻¹ (kinetic energy 81% O and 18% Ga), 0.62 from that at 395 cm⁻¹ (37% Ga, 35% O and 24% Mg) and 0.57 from that at 377 cm⁻¹ (38% Ni, 26% O, 18% Mg and 17% Ga). The lowest vibration that adds 0.1 or more is at 139 cm⁻¹ (70% Ga and 22% Ni), and adds 0.26. The polar vibrations' mean frequency, weighted by what each adds and taken over inverse squares, is 331 cm⁻¹.", "The lowest optical vibration's kinetic energy is 91% Ga, and the highest one's 100% O.", "For comparison, the crystal was relaxed again and calculated wholly in PBEsol, with a U of 6.2 eV on Ni. Its volume there is 0.6% larger. Its gap on the k-mesh is then 1.80 eV. That gives a mean electronic permittivity of 4.15 and a static one of 10.8, with the lowest vibration at 130 cm⁻¹. That relaxation, and any run in PBEsol with phonons or Berry phases, count in this record's times, but not in its values."]}, "run_times": {"this_property": ["r²SCAN+U finite-difference Γ-point phonons with their ground state (28 atoms, 64 k-points, spin-polarised): 27 min on 16 vCPUs (Intel Xeon).", "r²SCAN+U single point with Berry-phase polarisation, 23 runs (28 atoms, 5×5×5 k-mesh, spin-polarised): 24 s to 1.7 min each on 16 vCPUs (Intel Xeon), summing to 26 min.", "HSE06 single point (28 atoms, 25 k-points, spin-polarised): 70 s on 16 vCPUs (Intel Xeon).", "HSE06 DFPT permittivity and Born charges with their ground state (28 atoms, 25 k-points, further k-points of its own for the field's response, spin-polarised): 3.2 min on 32 vCPUs (Intel Xeon).", "PBEsol+U single point (28 atoms, 32 k-points, spin-polarised): 23 s on 4 vCPUs (Intel Xeon).", "PBEsol+U single point (28 atoms, 196 k-points, spin-polarised): 16 s on 16 vCPUs (Intel Xeon).", "PBEsol+U relaxation (28 atoms, 32 k-points, spin-polarised, 5 steps): 14 s on 16 vCPUs (Intel Xeon).", "PBEsol+U single point with band energies, 2 runs (28 atoms, 196 k-points, spin-polarised): 37 s (bands at 20 k-points) and 40 s (bands at 40 k-points) on 16 vCPUs (Intel Xeon).", "PBEsol+U DFPT Γ-point phonons, permittivity and Born charges with their ground state (28 atoms, 64 k-points, further k-points of its own for the field's response, spin-polarised): 2.6 min on 16 vCPUs (Intel Xeon).", "Together these used 17 vCPU-hours."]}}